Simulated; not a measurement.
{"material": "Fm-3m ThP(100) on R-3c InF₃(11-20)", "family": "metals on semiconductors and insulators", "design": {"substrate": "InF3", "film": "ThP", "fit": 1}, "method": "One abrupt interface between two stoichiometric slabs in vacuum, at 0 K, with the film strained to the substrate. Indices are on the axes of each space group's standard setting. Each crystal was relaxed beforehand in r²SCAN+rVV10 in VASP. The learned potential PET-MAD ranked its faces and endings, and with D3 chose the arrangement, and but for magnetic metals and some other magnets set the film's thinning and inner displacements and each slab's far face, which DFT holds as they are. r²SCAN+rVV10 in our DFT code (PAW, 480 eV, dipole correction) relaxed up to 6 Å on each side of the interface, and the same atoms of each slab alone, for up to three pairs of endings. The values are those of the pair with the highest work of separation less the cost of its two cuts, which is the potential's less what the bare slabs gain in DFT. Band edges are those of the unstrained bulk crystals in HSE06, plus any spin–orbit shift from r²SCAN in VASP, lined up by the atoms' potentials in each slab's middle, and followed to the interface along any field there.", "check_against_measurements": {"summary": "The barriers were compared with published measurements on 249 pairs, whatever face was measured and with a pair's two barriers related by its measured gap, and were 0.45 eV off for electrons and 0.53 for holes (root mean square), with the largest misses on wide gaps. Their differences between two substrates under one metal beat predicting none, though for electrons only narrowly without the gaps of over 5 eV, but those between two metals on one substrate didn't: they were 0.44 eV off against 0.38, though 70% of those measured at 0.2 eV or more had the right sign. The works were compared with those of 62 pairs, mostly from liquid drops on ceramics or glass and then raised by 28% (the median by which the solid metals' calculated surface energies exceed their liquids' measured surface tensions), and were 0.76 J/m² too high on average, most of all on nitrides, SiC and diamond, and their differences were worse than predicting none (1.04 against 0.54 J/m²). The dipole is unchecked. Where two metals' barriers were calculated to differ by 0.65 eV or more, the measured difference was typically a third of that, so a ranking of metals is the calculation's, and may not hold in real contacts. The 25 electron barriers that were calculated at 0.6 eV or less, with 1.5 eV or more for holes, were 0.5 eV too low on average. About a fifth of the library was added after this comparison: most of its magnets, ordered alloys and semimetals, every crystal of over 24 atoms, and those with Pr, Nd or a noble gas. Eleven electron barriers with those metals, seven of them Cr's, were then 0.77 eV off, or 0.43 without Cr on BN, which was 2.2 eV too low. Three more were stopped unfinished.", "properties": {"electron barrier": {"bar": "missed, with an error in a change of substrate of 0.63 eV, against a bar of 0.40 and 1.31 for predicting no change", "least_change_taken_as_resolved": "0.65 eV"}, "hole barrier": {"bar": "missed, with an error in a change of substrate of 0.80 eV, against a bar of 0.40 and 1.71 for predicting no change", "least_change_taken_as_resolved": "0.8 eV"}}, "failed": {"a barrier's change between two metals on one substrate": "an error of 0.44 eV, against a bar of 0.40 and 0.38 for predicting no change", "work of separation": "an error in a change of 1.04 J/m², against a bar of 0.45 and 0.54 for predicting no change"}}, "known_limit": "Against measurements of liquid metals on crystals with a gap, this method's works of separation did worse than predicting no change. They are those of ideal, clean faces, and can be many times the measured ones, above all on diamond, SiC and nitrides. Our DFT code often warns that a k-mesh, which is shifted off Γ, lacks the crystal's symmetry. For 107 bulk crystals with that warning, the HSE06 gaps were within 0.1 eV of VASP's. Its effect on the slabs is untested.", "warnings": ["Nothing tests how far the two crystals would react in time, or whether this interface could be grown. Other faces, endings or oxygen contents can give very different values."], "caution": "Some of these results are doubtful; see the notes after them.", "substrate": {"formula": "InF3", "space_group": "R-3c", "lattice_lengths_A": [5.083, 5.083, 14.821], "face": "(11-20)", "cells_in_the_ending": 1, "outer_planes_before_relaxing": "F₂, F at 0.9 Å, In₂ at 1.7 Å, F₃ at 2.5 Å (the cut goes through a plane of F₃, and leaves it partly filled, with F₂)", "on_the_relaxed_bare_face": "each element's outermost atom lies at a depth of 0.0 Å for F and 1.6 Å for In", "hse06_gap_eV": 6.44, "r2scan_rvv10_gap_without_spin_orbit_coupling_eV": 5.04, "spin_orbit_coupling_included": true, "bare_ionisation_energy_eV": 12.02, "bare_electron_affinity_eV": 5.59}, "film": {"formula": "ThP", "space_group": "Fm-3m", "lattice_lengths_A": [5.854, 5.854, 5.854], "face": "(100)", "cells_in_the_ending": 1, "outer_planes_before_relaxing": "ThP, ThP at 2.9 Å", "on_the_relaxed_bare_face": "each element's outermost atom lies at a depth of 0.0 Å for P and 0.2 Å for Th", "note": "The lattice lengths are the unstrained crystal's, and the bare levels the strained film's.", "bare_work_function_eV": 2.86}, "fit": "5 cells of ThP(100) on 2 of InF₃(11-20), with [001] along [1-10-1], in 87.0 Å² and 168 atoms; the film is strained by +3.7% and −2.1% in the plane and +0.1% along its normal", "values": {"electron_barrier_eV": 0.22, "hole_barrier_eV": 6.22, "work_of_separation_J_per_m2": 1.94, "shortest_distance_across_A": 2.1, "interface_dipole_eV": -2.94}, "standard_errors": {"electron_barrier_eV": 0.2, "hole_barrier_eV": 0.2, "interface_dipole_eV": 0.2}, "definitions": {"electron_barrier_eV": "The substrate's conduction edge less the Fermi level.", "hole_barrier_eV": "The Fermi level less the substrate's valence edge.", "work_of_separation_J_per_m2": "The energy to part the interface into two relaxed slabs, with the film still strained.", "shortest_distance_across_A": "The shortest distance between an atom of the substrate and one of the film.", "interface_dipole_eV": "How far joining raises the film's levels against the substrate's, from where a common vacuum level puts them.", "standard_errors": "Rough allowances for tied endings, a field in a slab, charge in r²SCAN's bands or a semimetal's gap on the k-mesh. They aren't statistical, and leave out the method's own error."}, "search": ["the learned potential PET-MAD, with D3's dispersion, relaxed 32 placings, and has a work of separation of 2.08 J/m² for this one", "InF₃ ends, before relaxing and in one cell of its face, in F₂, F at 0.9 Å, In₂ at 1.7 Å, F₃ at 2.5 Å (the cut goes through a plane of F₃, and leaves it partly filled, with F₂)", "ThP ends, before relaxing and in one cell of its face, in ThP, ThP at 2.9 Å"], "other_endings": [], "bonding": "shortest distance across 2.10 Å (Th–F, the film's atom first); contacts within 1.17 times their covalent radii and 0.7 Å of both atoms' shortest: Th–F 8.0 per nm² at 2.10–2.43 Å", "structure": {"cell_A": [[5.746, 0.0, 0.0], [2.501, 15.138, 0.0], [0.0, 0.0, 46.08]], "symbols": "F F F In In F F F F F F In In F F F F F F In In F F F F F F In In F F F F F F In In F F F F F F In In F F F F F F In In F F F F F F In In F F F F F F In In F F F F F F In In F F F F F F In In F F F F F F In In F F F F F F In In F F F F F F In In F F F F F F In In F F F F F F In In F F F Th P Th P Th P Th P Th P Th P Th P Th P Th P Th P Th P Th P Th P Th P Th P Th P Th P Th P Th P Th P", "substrate_atoms": 128, "positions_from_the_learned_potential_A": [[3.53, 0.51, 7.13], [2.77, 3.13, 7.25], [3.81, 5.66, 8.3], [4.29, 7.57, 8.92], [3.33, 3.78, 8.97], [3.22, 1.87, 9.83], [1.59, 4.41, 9.9], [6.03, 6.96, 9.86], [3.03, 7.1, 10.51], [4.58, 4.27, 10.56], [0.32, 1.9, 10.75], [6.33, 3.79, 11.58], [1.29, 7.58, 11.55], [6.68, 5.69, 12.35], [3.98, 0.56, 12.45], [2.4, 3.23, 12.45], [5.27, 3.18, 13.24], [1.12, 0.6, 13.21], [3.81, 5.68, 13.32], [4.12, 7.57, 14.13], [3.5, 3.78, 14.13], [3.19, 1.89, 14.93], [1.71, 4.38, 15.0], [5.92, 6.97, 15.0], [3.04, 6.97, 15.8], [4.58, 4.38, 15.8], [0.31, 1.89, 15.86], [0.63, 3.78, 16.67], [1.25, 7.57, 16.67], [0.94, 5.68, 17.47], [3.95, 0.6, 17.54], [2.42, 3.18, 17.54], [5.29, 3.18, 18.34], [1.08, 0.6, 18.34], [3.81, 5.68, 18.41], [4.12, 7.57, 19.21], [3.5, 3.78, 19.21], [3.19, 1.89, 20.02], [1.71, 4.38, 20.08], [5.92, 6.97, 20.08], [3.04, 6.97, 20.88], [4.58, 4.38, 20.88], [0.31, 1.89, 20.95], [0.63, 3.78, 21.75], [1.25, 7.57, 21.75], [6.61, 5.71, 22.62], [4.05, 0.65, 22.8], [2.35, 3.18, 22.72], [5.38, 3.29, 23.51], [1.09, 0.59, 23.43], [3.57, 5.67, 23.33], [4.21, 7.34, 24.31], [3.54, 3.77, 24.25], [3.06, 2.02, 25.16], [1.97, 4.56, 25.43], [6.06, 7.01, 25.21], [3.0, 7.5, 25.96], [4.65, 4.98, 25.57], [5.58, 2.39, 26.12], [6.19, 4.24, 26.76], [5.64, 0.42, 27.12], [6.64, 6.05, 27.76], [4.5, 4.28, 28.06], [1.51, 2.8, 28.03], [4.78, 8.08, 7.13], [4.02, 10.7, 7.25], [5.06, 13.23, 8.3], [5.54, 15.14, 8.92], [4.58, 11.35, 8.97], [4.47, 9.44, 9.83], [2.84, 11.98, 9.9], [7.28, 14.53, 9.86], [4.29, 14.67, 10.51], [5.83, 11.83, 10.56], [1.57, 9.47, 10.75], [7.58, 11.36, 11.58], [0.04, 0.01, 11.55], [7.93, 13.26, 12.35], [5.23, 8.13, 12.45], [3.65, 10.8, 12.45], [6.52, 10.75, 13.24], [2.37, 8.17, 13.21], [5.06, 13.25, 13.32], [5.37, 15.14, 14.13], [4.75, 11.35, 14.13], [4.44, 9.46, 14.93], [2.96, 11.95, 15.0], [7.17, 14.54, 15.0], [4.29, 14.54, 15.8], [5.83, 11.95, 15.8], [1.56, 9.46, 15.86], [1.88, 11.35, 16.67], [2.5, 15.14, 16.67], [2.19, 13.25, 17.47], [5.2, 8.17, 17.54], [3.67, 10.75, 17.54], [6.54, 10.75, 18.34], [2.33, 8.17, 18.34], [5.06, 13.25, 18.41], [5.37, 15.14, 19.21], [4.75, 11.35, 19.21], [4.44, 9.46, 20.02], [2.96, 11.95, 20.08], [7.17, 14.54, 20.08], [4.29, 14.54, 20.88], [5.83, 11.95, 20.88], [1.56, 9.46, 20.95], [1.88, 11.35, 21.75], [2.5, 15.14, 21.75], [2.26, 13.2, 22.59], [5.23, 8.14, 22.72], [3.56, 10.7, 22.89], [6.53, 10.63, 23.43], [2.3, 8.2, 23.61], [5.37, 13.28, 23.57], [2.85, 0.07, 24.38], [4.8, 11.42, 24.35], [5.05, 9.32, 25.09], [3.42, 12.65, 25.29], [7.06, 14.69, 25.48], [4.28, 15.07, 26.19], [6.07, 11.62, 25.97], [2.6, 10.32, 25.65], [2.21, 12.17, 26.98], [7.1, 8.77, 25.51], [5.41, 12.51, 28.46], [4.19, 9.96, 27.94], [6.92, 8.72, 27.62], [1.25, 4.66, 38.73], [4.13, 4.66, 38.95], [4.13, 4.66, 35.96], [1.25, 4.66, 35.97], [1.23, 4.68, 33.16], [4.11, 4.66, 33.08], [4.11, 4.59, 30.24], [1.25, 4.66, 30.37], [4.05, 7.68, 38.73], [6.93, 7.68, 38.95], [6.93, 7.69, 35.96], [4.05, 7.69, 35.97], [4.05, 7.7, 33.03], [6.93, 7.69, 32.89], [6.92, 7.51, 29.59], [4.05, 7.54, 30.12], [3.9, 13.74, 38.73], [6.78, 13.74, 38.95], [6.78, 13.75, 35.96], [3.9, 13.74, 35.97], [3.88, 13.76, 33.1], [6.75, 13.73, 32.91], [6.72, 13.74, 29.9], [3.81, 13.92, 30.27], [6.85, 10.71, 38.73], [3.98, 10.71, 38.95], [3.98, 10.72, 35.96], [6.85, 10.72, 35.97], [6.87, 10.7, 33.04], [4.0, 10.73, 32.91], [4.1, 10.94, 29.79], [6.97, 10.64, 30.23], [4.2, 1.63, 38.73], [1.33, 1.63, 38.95], [1.33, 1.64, 35.96], [4.2, 1.63, 35.97], [4.17, 1.62, 33.1], [1.29, 1.65, 33.0], [1.29, 1.69, 30.05], [4.15, 1.61, 30.2]], "relaxed_positions_A": [[3.53, 0.51, 7.13], [2.77, 3.13, 7.25], [3.81, 5.66, 8.3], [4.29, 7.57, 8.92], [3.33, 3.78, 8.97], [3.22, 1.87, 9.83], [1.59, 4.41, 9.9], [6.03, 6.96, 9.86], [3.03, 7.1, 10.51], [4.58, 4.27, 10.56], [0.32, 1.9, 10.75], [6.33, 3.79, 11.58], [1.29, 7.58, 11.55], [6.68, 5.69, 12.35], [3.98, 0.56, 12.45], [2.4, 3.23, 12.45], [5.27, 3.18, 13.24], [1.12, 0.6, 13.21], [3.81, 5.68, 13.32], [4.12, 7.57, 14.13], [3.5, 3.78, 14.13], [3.19, 1.89, 14.93], [1.71, 4.38, 15.0], [5.92, 6.97, 15.0], [3.04, 6.97, 15.8], [4.58, 4.38, 15.8], [0.31, 1.89, 15.86], [0.63, 3.78, 16.67], [1.25, 7.57, 16.67], [0.94, 5.68, 17.47], [3.95, 0.6, 17.54], [2.42, 3.18, 17.54], [5.29, 3.18, 18.34], [1.08, 0.6, 18.34], [3.81, 5.68, 18.41], [4.12, 7.57, 19.21], [3.5, 3.78, 19.21], [3.19, 1.89, 20.02], [1.71, 4.38, 20.08], [5.92, 6.97, 20.08], [3.04, 6.97, 20.88], [4.58, 4.38, 20.88], [0.31, 1.89, 20.95], [0.63, 3.78, 21.75], [1.25, 7.57, 21.75], [6.58, 5.69, 22.59], [4.01, 0.55, 22.77], [2.37, 3.16, 22.66], [5.33, 3.19, 23.44], [1.08, 0.51, 23.45], [3.54, 5.62, 23.32], [4.29, 7.22, 24.36], [3.53, 3.73, 24.27], [3.09, 1.92, 25.09], [2.0, 4.51, 25.48], [6.22, 7.01, 25.14], [3.06, 7.55, 25.98], [4.72, 5.04, 25.49], [5.51, 2.47, 26.08], [6.22, 4.29, 26.8], [5.59, 0.47, 27.07], [6.63, 6.13, 27.74], [4.46, 4.31, 27.99], [1.49, 2.8, 27.98], [4.78, 8.08, 7.13], [4.02, 10.7, 7.25], [5.06, 13.23, 8.3], [5.54, 15.14, 8.92], [4.58, 11.35, 8.97], [4.47, 9.44, 9.83], [2.84, 11.98, 9.9], [7.28, 14.53, 9.86], [4.29, 14.67, 10.51], [5.83, 11.83, 10.56], [1.57, 9.47, 10.75], [7.58, 11.36, 11.58], [0.04, 0.01, 11.55], [7.93, 13.26, 12.35], [5.23, 8.13, 12.45], [3.65, 10.8, 12.45], [6.52, 10.75, 13.24], [2.37, 8.17, 13.21], [5.06, 13.25, 13.32], [5.37, 15.14, 14.13], [4.75, 11.35, 14.13], [4.44, 9.46, 14.93], [2.96, 11.95, 15.0], [7.17, 14.54, 15.0], [4.29, 14.54, 15.8], [5.83, 11.95, 15.8], [1.56, 9.46, 15.86], [1.88, 11.35, 16.67], [2.5, 15.14, 16.67], [2.19, 13.25, 17.47], [5.2, 8.17, 17.54], [3.67, 10.75, 17.54], [6.54, 10.75, 18.34], [2.33, 8.17, 18.34], [5.06, 13.25, 18.41], [5.37, 15.14, 19.21], [4.75, 11.35, 19.21], [4.44, 9.46, 20.02], [2.96, 11.95, 20.08], [7.17, 14.54, 20.08], [4.29, 14.54, 20.88], [5.83, 11.95, 20.88], [1.56, 9.46, 20.95], [1.88, 11.35, 21.75], [2.5, 15.14, 21.75], [2.28, 13.22, 22.54], [5.2, 8.06, 22.68], [3.61, 10.74, 22.77], [6.54, 10.64, 23.42], [2.36, 8.2, 23.54], [5.39, 13.17, 23.58], [2.82, -0.06, 24.4], [4.73, 11.33, 24.4], [5.08, 9.26, 25.05], [3.49, 12.74, 25.26], [7.04, 14.58, 25.47], [4.27, 15.1, 26.21], [6.11, 11.47, 25.96], [2.74, 10.4, 25.54], [2.19, 12.24, 26.92], [7.17, 8.84, 25.47], [5.4, 12.5, 28.45], [4.0, 10.1, 27.83], [6.86, 8.76, 27.57], [1.24, 4.69, 38.73], [4.12, 4.69, 38.95], [4.12, 4.7, 35.96], [1.24, 4.7, 35.97], [1.22, 4.73, 33.14], [4.1, 4.71, 33.04], [4.08, 4.67, 30.17], [1.22, 4.73, 30.33], [4.04, 7.72, 38.73], [6.91, 7.72, 38.95], [6.91, 7.73, 35.96], [4.04, 7.73, 35.97], [4.05, 7.76, 33.03], [6.92, 7.73, 32.9], [6.92, 7.65, 29.58], [4.05, 7.67, 30.11], [3.89, 13.78, 38.73], [6.77, 13.78, 38.95], [6.76, 13.78, 35.96], [3.89, 13.78, 35.97], [3.88, 13.77, 33.08], [6.75, 13.78, 32.91], [6.73, 13.76, 29.87], [3.8, 13.97, 30.28], [6.84, 10.75, 38.73], [3.97, 10.75, 38.95], [3.97, 10.76, 35.96], [6.84, 10.75, 35.97], [6.87, 10.74, 33.04], [4.0, 10.75, 32.92], [4.11, 10.91, 29.76], [6.99, 10.65, 30.24], [4.19, 1.66, 38.73], [1.32, 1.67, 38.95], [1.32, 1.67, 35.96], [4.19, 1.67, 35.97], [4.17, 1.65, 33.1], [1.29, 1.68, 32.99], [1.26, 1.74, 30.05], [4.12, 1.66, 30.22]], "largest_force_eV_per_A": 0.074}, "notes_on_the_results": {"warnings": ["Alone, the slab of InF₃ has states deep in its gap, as a face that isn't fully reconstructed does. Its bare levels, the dipole and the work may therefore be far from a real surface's, and so may the line-up where the crystals hardly bond.", "The Fermi level has reached r²SCAN's own conduction band, whose carriers hold it back, so the barriers are less sure. The edges are read just behind the relaxed atoms.", "The joined cell has rearranged, moving an atom of F in InF₃ by 2.8 Å, and another search could end elsewhere.", "The crystals have begun to react or mix, and the values include that. These atoms have lost at least half of their shortest bonds to their own crystal, and are bonded to the other: 3 F of InF₃ (from In to Th).", "Alone, the slab of InF₃ has rearranged, moving an atom of F by 2.0 Å. Its bare levels are that slab's, and the work is measured against it.", "The calculated cell of InF₃ differs in shape from its measured one by over 5%, so the fit and the strains may not be the real crystal's."]}, "run_times": ["structure search with the learned potential PET-MAD and D3 (168 atoms): 505 s on 16 vCPUs (AMD EPYC).", "r²SCAN+rVV10 potentials and edges of a bulk crystal in our DFT code (8 atoms): 10 s on 16 vCPUs (AMD EPYC).", "HSE06 band edges of a bulk crystal in our DFT code (8 atoms): 8 s on 16 vCPUs (Intel Xeon).", "r²SCAN+rVV10 relaxation of a slab in our DFT code, 3 runs (40 to 168 atoms): 48 to 572 s each on 16 vCPUs (AMD EPYC, Intel Xeon).", "r²SCAN+rVV10 single point of a slab in our DFT code, 3 runs (40 to 168 atoms): 57 to 352 s each on 16 vCPUs (Intel Xeon)."]}